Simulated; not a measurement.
{"formula": "KRhPbH6", "space_group": "F-43m", "property": "refractive index and optical absorption", "method": {"name": "r²SCAN by independent particles, moved to HSE06's gap, without excitons, local fields, phonons or spin–orbit coupling", "program": "dft", "known_error": "In our tests on 54 crystals with direct gaps over 1.2 eV, it missed the refractive index measured below the gap by 3% on average, while Abbe numbers were about a quarter too high, and absorption near the edge was often only half the measured."}, "notes": ["If p, d or f levels of Pb form a band edge, spin–orbit coupling mixes them, which can brighten a weak or forbidden transition, though not one that parity forbids.", "If this gap lies between the filled and the empty d levels of Rh, excitations within that shell can absorb light far below it.", "The onsets share the error of HSE06's gap. In our tests on 13 compounds of Ru, Rh or Os without moments, to which it gave under 2.3 eV, HSE06's gap was always wider than the measured one, by 0.35 eV on average.", "The remaining notes are on the crystal's structure and ground state.", "The gap in r²SCAN is typically 20 to 30% too narrow, by our tests.", "With spin–orbit coupling a gap in r²SCAN is usually too narrow, so it needn't be nearer the real one than the gap without."], "caution": "Some of these results are doubtful; see the notes after them.", "structure": {"cell": {"a": 7.673}, "sites": [["K", "4a", 0, 0, 0], ["Rh", "4c", 0.25, 0.25, 0.25], ["Pb", "4b", 0.5, 0.5, 0.5], ["H", "24g", 0.0333, 0.25, 0.25]], "relaxed_in": "r²SCAN", "starting_structure": "a calculated one, made by putting other elements into a structure from the Materials Project or the Crystallography Open Database and relaxing it with the learned potential PET-OMat"}, "values": {"refractive_index_at_long_wavelengths": 2.28, "electronic_permittivity": 5.21, "refractive_index_at_589_nm": 2.41, "abbe_number": 13, "onset_of_direct_absorption_at_1_per_μm_eV": 3.06, "onset_above_band_gap_eV": 0.24, "onset_of_direct_absorption_at_10_per_μm_eV": 4.06, "direct_absorption_at_589_nm_per_μm": 0, "efficiency_of_an_ideal_solar_cell_0.5_μm_thick_by_direct_absorption_percent": 3.5}, "ground_state": {"method": "r²SCAN", "program": "dft", "energy_above_hull_meV_per_atom": 52, "magnetic_order": "none"}, "notes_on_the_results": {"notes": ["Every transition is moved up by 0.68 eV, which makes the least direct gap 3.01 eV, as in HSE06. The band gap in HSE06 is 2.82 eV, and without phonons nothing is absorbed between the two.", "The transition across r²SCAN's least direct gap, at X, is weak: its Kane energy 2|p|²/m is 0.29 eV, as a mean over polarisations. The first transition at that point whose mean Kane energy is 1 eV or more lies 1.25 eV higher.", "Up to 10 eV, the mean ε₂, smoothed by 0.1 eV, has peaks of 13 at 5.5 eV, 7.6 at 7.1 eV and 2.4 at 9.8 eV.", "Sunlight (AM1.5G) offers 2.9 mA/cm² above the band gap of 2.82 eV, of which a film 500 nm thick on a mirror, with no reflection at its front, absorbs 1.5 by direct transitions. With only the radiative loss of a perfect absorber with that gap, a film's efficiency would be 3.5%.", "Spin–orbit coupling, which is left out, narrows the least direct gap by 0.07 eV, and may move the onsets by as much. A solar cell's efficiency could be far from this one."]}, "run_times": {"this_property": ["HSE06 single point with band energies, 2 runs (9 atoms, 5×5×5 k-mesh): 5 s (bands at 1 k-point) and 10 s (bands at 2 k-points) on 16 vCPUs.", "r²SCAN single point with independent-particle optics (9 atoms, 5×5×5 k-mesh, 54 bands, k·p interpolation between the k-points): 19 s on 4 vCPUs (Intel Xeon).", "r²SCAN single point with independent-particle optics (9 atoms, 5×5×5 k-mesh, 1 k-point for the optics, 19 empty bands): 7 s on 4 vCPUs (Intel Xeon).", "Together these used 5.7 vCPU-minutes."]}}